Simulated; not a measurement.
{"formula": "Y5Ni2Cu", "space_group": "I4/mcm", "property": "relaxed structure and formation energy", "method": {"name": "r²SCAN", "program": "dft", "known_error": "On alloys and other crystals with few anions or none in our tests, it missed measured formation enthalpies by 0.05 eV per atom and volumes by 1.5% on average. Its competing phases and elements may have used any of our builds. Put on one zero, their energies agreed within 0.13 meV per atom in nine of ten, but about one magnetic run in fifty ended in another state."}, "notes": ["A learned potential took the relaxation's first steps, and DFT finished it. No distortion of lower symmetry was looked for, except any that an order of spins or orbitals brings, so the crystal may be unstable against one.", "The hull is built from a list of measured and predicted phases of these elements, in the same method. Most of those were relaxed by a learned potential and then loosely by DFT, which in a few left the potential's cell as it was.", "In our tests the cohesive energies of 22 transition metals missed by 0.4 eV per atom on average, and a compound carries its elements' errors in proportion.", "The states at the Fermi level are averaged over about 0.1 eV.", "A label such as Y1 counts that element's sites, in the structure's order.", "The formation energy is relative to hcp Y (ferromagnetic in r²SCAN, unlike the real metal; the moments lower that metal by about 40 meV per Y atom), ferromagnetic fcc Ni and fcc Cu.", "Our list of phases has no other structure of this formula, so none was compared."], "structure": {"cell": {"a": 7.563, "c": 13.008}, "sites": [["Y", "4c", 0, 0, 0], ["Y", "16l", 0.1639, 0.6639, 0.1393], ["Ni", "8h", 0.3765, 0.8765, 0], ["Cu", "4a", 0, 0, 0.25]], "relaxed_in": "r²SCAN", "before_relaxation": {"source": "a calculated one from the Alexandria database", "space_group": "I4/mcm", "cell": {"a": 7.597, "c": 13.004}, "sites": [["Y", "4c", 0, 0, 0], ["Y", "16l", 0.1633, 0.6633, 0.1398], ["Ni", "8h", 0.3752, 0.8752, 0], ["Cu", "4a", 0, 0, 0.25]]}}, "values": {"formation_energy_eV_per_atom": -0.21, "energy_above_hull_meV_per_atom": 49, "cohesive_energy_eV_per_atom": 4.44, "band_gap_eV": 0.0, "states_at_fermi_level_per_eV_per_atom": 1.1, "unenhanced_sommerfeld_coefficient_mJ_per_K2_per_mol_of_atoms": 2.59, "density_g_per_cm3": 5.58, "volume_Å3_per_atom": 23.25, "magnetic_order": "none", "dimensions_of_bonding": 3, "is_polar": false, "nearest_neighbours_Å": {"Ni–Ni": 2.64, "Y–Ni": 2.85, "Y–Cu": 3.17}, "neighbours": {"Y1": "4 Ni at 3.00 Å, 2 Cu at 3.25 Å and 8 Y at 3.36 Å", "Y2": "3 Ni (2 at 2.85 and 1 at 2.91 Å), 2 Cu at 3.17 Å and 5 Y at 3.36 to 3.62 Å", "Ni": "1 Ni at 2.64 Å and 8 Y (4 at 2.85, 2 at 2.91 and 2 at 3.00 Å)", "Cu": "10 Y (8 at 3.17 and 2 at 3.25 Å)"}, "lowest_mixture_of_other_formulas": [{"formula": "Y3Ni", "space_group": "Pnma", "share_of_atoms": 0.5, "formation_energy_eV_per_atom": -0.206, "structure_is_from": "the Materials Project"}, {"formula": "Y4NiCu3", "space_group": "Pm", "share_of_atoms": 0.333, "formation_energy_eV_per_atom": -0.282, "structure_is_by_analogy": true}, {"formula": "YNi", "space_group": "Pnma", "share_of_atoms": 0.167, "formation_energy_eV_per_atom": -0.374, "structure_is_from": "the Materials Project"}], "energy_above_that_mixture_meV_per_atom": 49}, "notes_on_the_results": {"notes": ["No lower state came from starting with parallel or opposed spins. The first, coarse run had moments, which died in the relaxation."]}, "run_times": {"relaxation_and_ground_state": ["The learned potential PET-OMat, first guess at the structure, which DFT may not use (16 atoms): 10 s on 4 vCPUs (AMD EPYC).", "r²SCAN single point, 4 runs (16 atoms): from 10 s (5×5×5 k-mesh, light settings) to 23 s (3×3×3 k-mesh, spin-polarised) on 4 vCPUs, summing to 72 s.", "r²SCAN single point, 14 runs (spin-polarised, light settings): from 11 s to 56 s (both of those: 16 atoms, 5×5×5 k-mesh) on 16 vCPUs, summing to 5.2 min.", "r²SCAN relaxation, 2 runs (16 atoms, 5×5×5 k-mesh, spin-polarised, 5 steps): 29 to 36 s each on 16 vCPUs (AMD EPYC).", "r²SCAN single point with band energies (16 atoms, 147 k-points, bands at 70 k-points): 15 s on 16 vCPUs (AMD EPYC).", "Together these used 1.8 vCPU-hours."]}}